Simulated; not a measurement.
{"formula": "Na4Pm3TbS8", "space_group": "R-3m", "property": "band gap", "method": {"name": "HSE06, without phonons or spin–orbit coupling", "program": "our DFT code", "known_error": "In our tests on six semiconductors with 4f electrons in the core, HSE06's gap was narrower than the measured one, mostly an edge of absorption, by 0.35 eV on average and by up to 0.6."}, "notes": ["Whether the gap is direct is left open, since the calculated cell is nearly 4 copies of a smaller one, whose bands it folds together.", "Real 4f levels can lie within the gap, and absorb light below it.", "The remaining notes are on the crystal's structure and ground state.", "Pm and Tb are calculated as trivalent, with their 4f electrons held in the core, so those moments and levels are left out. Their PAW files are pslibrary's, regenerated with an added f projector that was set by agreement with VASP."], "structure": {"cell": {"a": 8.134, "c": 19.902}, "sites": [["Na", "3a", 0, 0, 0], ["Na", "9e", 0.5, 0, 0], ["Pm", "9d", 0.5, 0, 0.5], ["Tb", "3b", 0, 0, 0.5], ["S", "6c", 0, 0, 0.245], ["S", "18h", 0.164, 0.836, 0.5774]], "relaxed_in": "r²SCAN", "starting_structure": "a calculated one from the Alexandria database"}, "values": {"band_gap_eV": 3.09, "gap_type": null, "least_direct_gap_eV": null}, "ground_state": {"method": "r²SCAN", "program": "our DFT code", "energy_above_hull_meV_per_atom": 2, "band_gap_eV": 2.55, "magnetic_order_without_4f_moments": "none"}, "run_times": {"this_property": ["Our DFT code, HSE06 single point with band energies (16 atoms, 3×3×3 k-mesh, bands at 3 k-points): 96 s on 16 vCPUs (Intel Xeon)."]}}